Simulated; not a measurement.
{"formula": "LaAlO3", "space_group": "R-3c", "property": "a dopant's or impurity's charge states, levels and formation energy", "of": {"defect": "Y on La's site"}, "series": ["Guests on La's site in LaAlO3 (R-3c)", "Y on La's site in different crystals"], "results": {"r²SCAN": {"method": {"name": "r²SCAN supercell at one k-point, searched from several starting structures in PBEsol, corrected for its size, and set against HSE06's band edges", "program": "VASP 6.6.1 for the supercells and the alignment of the band edges, and our DFT code for the host's permittivities, gap in HSE06 and competing phases, with our own scripts for the search, the relaxations and the size correction", "known_error": "As it's run here, against 16 measured levels of s and p elements on a site (12 in Si or Ge), this method was 0.09 eV off on average, or 7% of the gap (34% at worst), where guessing mid-gap is 31% off. That passed our mark. It gave no value for 2 more. The tests of the method as it's run here weren't blind: the calculation, and our rules for which values count, were refined after results on those cases had been seen, though nothing was fitted to them. Formation energies were checked only for 8 interstitial 3d metals in Si, and were 0.43 eV (16%) from measured ones on average, and mostly too low.", "formation_energies": "They are VASP's, all lowered by 0.07 eV, which is our DFT code's difference from it on single points at a charge of 0, each with its own elements. That is because VASP's PAW files here are lighter."}, "values": {"host_band_gap_in_HSE06_eV": 5.32, "stable_charges": [0], "transition_levels": [], "formation_energy_with_fermi_level_at_valence_band_top_eV": {"0": 0.44}, "formation_energy_with_fermi_level_in_mid_gap_eV": 0.44, "growth_for_these_energies": {"favours_the_defect": "most", "chemical_potentials_from_elements_at_0_K_eV": {"Y": -8.04, "La": -7.9}, "in_equilibrium_with": ["solid YAlO₃ from the Materials Project"]}}, "bader_charges": {"method": "Bader's partition of r²SCAN's density in our DFT code, on VASP's structures and spins, in units of e. They are usually much smaller than formal charges.", "by_the_cell's_charge": {"0": {"guest": 2.26, "atom_that_it_replaces": 2.15, "nearest_neighbours": [{"element": "O", "count": 12, "mean_charge": -1.59, "in_the_perfect_crystal": -1.58}]}}}, "second_code": {"method": "Our DFT code repeated the stable states in r²SCAN as single points on VASP's structures and spins, with its own PAW files and its own energies of the elements. It then searched each for a lower electronic state, with the spin free and the atoms held. The structures, the band edges, any change in a larger supercell and any hydrogen-like estimate are taken from the first calculation, so those aren't checked. For a localised carrier only the closed shell at its structure was repeated, since its energy is taken from that.", "formation_energy_from_the_elements_in_mid_gap": {"VASP_eV": 0.37, "dft_eV": 0.3, "difference_as_percent": -18.2}, "search_by_charge": {"0": "It found no state more than 0.05 eV lower."}}}, "HSE06": {"method": {"name": "HSE06 supercell at one k-point, with the atoms relaxed from where r²SCAN left them after a search in PBEsol, and corrected for its size", "program": "Our DFT code, after the semilocal runs in VASP 6.6.1, with our own scripts for the search, the relaxations and the size correction", "known_error": "As it's run here, against 18 measured levels of s and p elements on a site (13 in Si or Ge), this method was 0.08 eV off on average, or 9% of the gap (36% at worst), and mostly too high, where guessing mid-gap is 32% off. That passed our mark. The tests of the method as it's run here weren't blind: the calculation, and our rules for which values count, were refined after results on those cases had been seen, though nothing was fitted to them."}, "values": {"stable_charges": null, "transition_levels": null}}, "DD-RSH-CAM": {"method": {"name": "DD-RSH-CAM supercell at one k-point, with the atoms relaxed from where r²SCAN left them after a search in PBEsol, and corrected for its size", "program": "Our DFT code, after the semilocal runs in VASP 6.6.1, with our own scripts for the search, the relaxations and the size correction", "known_error": "As it's run here, against 16 measured levels of s and p elements on a site (13 in Si or Ge), this method was 0.10 eV off on average, or 10% of the gap (42% at worst), and mostly too high, where guessing mid-gap is 31% off. That passed our mark. It gave no value for 2 more. The tests of the method as it's run here weren't blind: the calculation, and our rules for which values count, were refined after results on those cases had been seen, though nothing was fitted to them."}, "values": {"host_band_gap_eV": 6.42, "stable_charges": null, "transition_levels": [{"charges": "+2/0", "above_valence_band_eV": null, "below_conduction_band_eV": null}]}}}, "agreement": "This defect has settled charges or levels only in r²SCAN, so no other functional confirms them.", "formation_energy_from_the_elements_in_mid_gap": {"about": "The guest comes from its element at 0 K, and any atom that it replaces returns to its own, so no compound limits their chemical potentials. The Fermi level is in the middle of HSE06's gap, and each method has its own lowest charge there. The elements have r²SCAN's structures and magnetic orders in each method, but for weak moments and moves worth under 0.05 eV, and any change that r²SCAN found in a larger supercell is added in each. Unless it's noted otherwise, the r²SCAN and rev-vdW-DF2 values are VASP's, shifted by our DFT code's difference from it on single points in r²SCAN. The HSE06 value comes from the same code and supercells as its levels, with no dispersion forces. The rev-vdW-DF2 value comes from single points in VASP on r²SCAN's structures and spins, at each charge within 0.5 eV of the lowest in r²SCAN. HSE06's and rev-vdW-DF2's formation energies haven't been checked against measurements.", "r²SCAN": {"program": "VASP, shifted towards our DFT code", "charge": 0, "energy_eV": 0.3}, "HSE06": {"no_value": "It isn't settled in this method."}, "rev-vdW-DF2": {"program": "VASP, shifted towards our DFT code", "charge": 0, "energy_eV": 0.26}, "agreement": {"on_the_sign": "they agree", "spread_eV": 0.04}}, "explaining_quantities": {"about": "These are for the first supercell, and the charges that came out stable, except those whose energy is only an estimate. Each functional relaxes from the last one's structure, and stops once it's predicted to gain under 8 meV more (16 in r²SCAN, after its first step), so distances may be a few hundredths of an Å off its own minimum, or still the last one's. One k-point can split bonds that should be equal, by as much as 6% for a soft centre in a narrow gap, and so a splitting of that size doesn't show a real distortion. A guest's move off its site may be false too. Orbitals are Kohn–Sham ones at the supercell's one k-point, which misses the band edges, and count from that functional's own valence-band top with no correction for the cell's charge, so they aren't transition levels. The nearest atoms needn't all be bonded.", "host_band_edges_on_r²SCAN's_structure_with_the_mean_potentials_aligned": {"r²SCAN": {"valence_band_top_eV": 0.0, "conduction_band_bottom_eV": 4.39}, "HSE06": {"valence_band_top_eV": -0.78, "conduction_band_bottom_eV": 4.54}}, "host_static_permittivity_in_r²SCAN_principal_values": [26.1, 26.1, 29.2], "r²SCAN": {"moments_and_shares": "within VASP's atomic spheres", "nearest_atoms_of_the_replaced_atom_Å": {"O": [2.52, 2.52, 2.52, 2.68, 2.68, 2.68, 2.68, 2.68, 2.68, 2.84, 2.85, 2.85]}, "by_charge": {"+1": {"is_settled": false, "nearest_atoms_Å": {"O": [2.38, 2.41, 2.42, 2.51, 2.51, 2.55, 2.69, 2.71, 2.76, 2.88, 2.93, 3.0]}, "guest_off_its_site_Å": 0.16, "largest_move_of_a_host_atom_Å": 0.39, "percent_of_the_trapped_carrier_on_the_guest": 1}, "0": {"nearest_atoms_Å": {"O": [2.38, 2.46, 2.46, 2.47, 2.47, 2.61, 2.71, 2.83, 2.84, 2.85, 2.86, 2.86]}, "guest_off_its_site_Å": 0.05, "largest_move_of_a_host_atom_Å": 0.4, "the_cell's_moment_μB": 0, "highest_filled_orbital": {"eV": -0.09, "percent_on_the_guest": 0}, "lowest_empty_orbital": {"eV": 4.73, "percent_on_the_guest": 7}}}}, "HSE06": {"moments_and_shares": "Hirshfeld's and Voronoi's, in our DFT code", "nearest_atoms_of_the_replaced_atom_Å": {"O": [2.49, 2.49, 2.5, 2.68, 2.68, 2.69, 2.69, 2.69, 2.69, 2.86, 2.88, 2.88]}, "by_charge": {"+2": {"is_settled": false, "nearest_atoms_Å": {"O": [2.31, 2.36, 2.37, 2.4, 2.41, 2.44, 2.5, 2.78, 2.8, 2.87, 2.97], "Al": [3.0]}, "guest_off_its_site_Å": 0.33, "largest_move_of_a_host_atom_Å": 1.15, "the_cell's_moment_μB": 0, "highest_filled_orbital": {"eV": -0.15, "percent_on_the_guest": 0}, "lowest_empty_orbital": {"eV": 4.86, "percent_on_the_guest": 0}}, "0": {"is_settled": false, "nearest_atoms_Å": {"O": [2.36, 2.42, 2.42, 2.45, 2.46, 2.66, 2.69, 2.85, 2.85, 2.87, 2.88, 2.9]}, "guest_off_its_site_Å": 0.06, "largest_move_of_a_host_atom_Å": 0.43, "the_cell's_moment_μB": 0, "highest_filled_orbital": {"eV": -0.09, "percent_on_the_guest": 0}, "lowest_empty_orbital": {"eV": 5.87, "percent_on_the_guest": 4}}}}, "DD-RSH-CAM": {"moments_and_shares": "Hirshfeld's and Voronoi's, in our DFT code", "nearest_atoms_of_the_replaced_atom_Å": {"O": [2.5, 2.51, 2.51, 2.68, 2.68, 2.68, 2.69, 2.69, 2.69, 2.86, 2.86, 2.87]}, "by_charge": {"+2": {"is_settled": false, "nearest_atoms_Å": {"O": [2.31, 2.35, 2.38, 2.4, 2.41, 2.44, 2.52, 2.78, 2.81, 2.84, 2.97], "Al": [3.0]}, "guest_off_its_site_Å": 0.33, "largest_move_of_a_host_atom_Å": 1.18, "the_cell's_moment_μB": 0, "highest_filled_orbital": {"eV": -0.15, "percent_on_the_guest": 0}, "lowest_empty_orbital": {"eV": 6.31, "percent_on_the_guest": 1}}, "0": {"is_settled": false, "nearest_atoms_Å": {"O": [2.37, 2.42, 2.43, 2.45, 2.45, 2.64, 2.71, 2.86, 2.86, 2.86, 2.87, 2.89]}, "guest_off_its_site_Å": 0.07, "largest_move_of_a_host_atom_Å": 0.42, "the_cell's_moment_μB": 0, "highest_filled_orbital": {"eV": -0.1, "percent_on_the_guest": 0}, "lowest_empty_orbital": {"eV": 6.9, "percent_on_the_guest": 4}}}}}, "structure": {"host": {"relaxed_in": "r²SCAN", "relaxed_by": "our DFT code", "cell": {"a": 5.369, "c": 13.111}, "sites": [["La", "6a", 0, 0, 0.25], ["Al", "6b", 0, 0, 0], ["O", "18e", 0.47, 0, 0.25]], "starting_structure": "a measured one from the Crystallography Open Database"}, "defect_in_r²SCAN": {"supercell_vectors_Å": [[-5.369, 3.1, 8.74], [-5.369, -3.1, -8.74], [0.0, -6.199, 8.74]], "the_16_nearest_atoms_from_the_guest_by_charge_Å": {"+1, not settled": [["O", -1.1, 0.86, 1.92], ["O", 1.24, -2.06, -0.09], ["O", -1.12, -0.7, -2.02], ["O", 0.15, 1.59, -1.94], ["O", -1.39, -2.09, 0.2], ["O", 2.54, 0.22, -0.06], ["O", 0.17, -1.45, 2.26], ["O", -2.7, 0.23, -0.1], ["O", 1.26, 2.45, 0.16], ["O", 1.52, -0.67, -2.35], ["O", 1.55, 0.87, 2.34], ["O", -1.44, 2.63, -0.07], ["Al", 0.05, -2.95, 1.11], ["Al", -2.63, -1.39, -1.08], ["Al", 2.72, -1.39, -1.09], ["Al", 0.07, 0.13, -3.24]], "0": [["O", -1.19, 0.71, 1.94], ["O", 1.14, -2.17, -0.06], ["O", -1.21, -0.82, -1.98], ["O", 0.07, 1.45, -2.0], ["O", 2.47, 0.07, -0.05], ["O", 1.15, 2.34, 0.23], ["O", -1.5, -2.25, 0.23], ["O", 0.08, -1.61, 2.32], ["O", -2.84, 0.08, -0.06], ["O", 1.45, 0.71, 2.34], ["O", 1.44, -0.81, -2.33], ["O", -1.52, 2.42, -0.07], ["Al", -0.03, 0.0, -3.22], ["Al", 2.64, -1.54, -1.05], ["Al", 2.63, 1.55, 1.13], ["Al", -0.04, 3.09, -1.05]]}}}, "notes": {"on all the methods": ["Charges from +2 to −2 were calculated, in a supercell of 80 atoms whose images lie 10.7 Å apart. There, at one mean-value k-point, away from Γ, VASP relaxed 49 defect structures with PBEsol, and then, with r²SCAN, the best at each charge that the defect held. A relaxation stops, often at its first step in the second functional, once it is predicted to gain under 4 meV more in the first or 8 meV in the second (16 after its first step), and that gain is counted. One that runs out of steps may have up to 50 meV left. The size correction (after Kumagai and Oba) uses a static permittivity of 26 to 29 by axis. Of the structures in PBEsol, 24 began from random distortions, at charges of +2 and 0, and twelve of these came to no usable end. Where PBEsol left other forms near the best there, the lowest few were relaxed in r²SCAN too. Last, one in PBEsol began from the best structure of a nearby charge. That stage found no clearly lower state that is counted.", "With r²SCAN, VASP also ran the states that are stable or nearly so in a larger supercell, of 200 atoms whose images lie 14.2 Å apart, but not every run there finished and came to rest. So they all keep the first cell's energies.", "An electron that might trap itself beside it wasn't sought.", "Every value leaves out spin–orbit coupling, which in r²SCAN hardly changes the host's gap.", "The host was relaxed with its symmetry kept. On a coarser k-mesh that both codes took, VASP's gap with the supercell's PAW files differs from our DFT code's in HSE06 by +0.005 eV (+0.1%), and in DD-RSH-CAM by +0.012 eV (+0.2%).", "DD-RSH-CAM's share of exact exchange comes from the electronic permittivity in r²SCAN, and wasn't made self-consistent. Fitted to the screening in the random-phase approximation on r²SCAN's bands, its inverse range is 1.53 Å⁻¹.", "The search can still miss a lower structure. In 91 settled defects of a random sample, twelve further random starting structures at each charge that they held lowered the least energy at some Fermi level by over 0.1 eV in 11, in r²SCAN's first supercell. The median of those falls was 0.4 eV (17% of the gap), and the largest 1.9 eV. Counting unstable charges too, 27 of 424 states fell by over 0.1 eV. This record's values include no such further random structures.", "To scale any error here, 0.1 eV is 1.9% of this crystal's gap in HSE06. The tests and other runs of ours that the methods' notes cite mostly used earlier builds of the programs."], "on r²SCAN": ["Aligned by the mean electrostatic potential, HSE06's valence-band top lies 0.78 eV below r²SCAN's, and its conduction-band bottom 0.14 eV above r²SCAN's, whose gap is 4.39 eV with the supercell's settings. Unless it is said below, a deep level stays put while those edges move, so its depth changes by that edge's shift.", "At a charge of 0, it has 12 O at 2.38 to 2.86 Å, where La had 12 O at 2.52 to 2.85 Å. At a charge of +1 the defect has the localised hole. 47% of its orbital is on one O, with 24% in all on two more O nearby. The first O's 2 bonds to Al, of 1.90 Å, lengthen by 0.04 Å, its 3 bonds to La, of 2.44 to 2.91 Å, change by between −0.03 and +0.12 Å, and its bond to Y, of 2.61 Å, lengthens by 0.14 Å.", "At a charge of +2 it or the atoms near it can rearrange, but the best such structure that was found misses being stable by 0.05 eV where it comes nearest: it has 10 O at 2.29 to 2.80 Å, where La had 12 O at 2.52 to 2.85 Å (of which 2 O are now 2.97 to 3.24 Å away), and lies 0.3 Å off the site, and one O atom has moved 1.1 Å towards the defect's site, and two O have formed a bond of 1.53 Å.", "The following capture's numbers are only for information, and aren't settled, since the energy of one of its two charges isn't. At a charge of +1 the defect can capture an electron from the conduction-band bottom, which frees 4.91 eV. The atoms then move, by 2.3 amu^½ Å in mass-weighted distance, and give 0.85 eV to phonons, so the emission peaks at 4.06 eV. Of that relaxation, 0.36 eV is the correction for the cell's size, mostly for the ions' polarisation beyond it. The motion and its forces are only those within the cell. By the forces that set off that motion, the phonons' mean energy is 61 meV, and so the Huang–Rhys factor is 14. That makes the band 0.53 eV wide at half its height in the cold, and 0.59 eV at 300 K. The two states' parabolas cross 4.9 eV up, which is the classical barrier to capture without light. Any error in HSE06's gap passes into these energies.", "Much of the conduction-band bottom lies on La, whose 4f levels r²SCAN misplaces, so the defect's levels are less sure than usual.", "A hole traps itself beside it by 0.41 eV, and in the perfect crystal by 0.36 eV, so the defect hardly binds it, and the energy and levels at a charge of +1 aren't counted.", "These numbers aren't settled, and are only for information. With the Fermi level at the valence-band top, the formation energy came out at 0.08 eV at a charge of +2 and 0.03 eV at +1. A localised carrier's energy is from an orbital of the distorted cell without it, and moves with its band edge from r²SCAN to HSE06. Counted from the valence-band top, the runs put the level (+1/0) at 0.41 eV.", "O₂ is taken as no richer than at 1000 K and 1 bar, and all else is at 0 K.", "HSE06 often makes so wide a gap too narrow, by a few tenths of an eV or, in the widest, by over 2 eV, so levels may lie further from one edge or both than is given, and one just inside the true gap may be missed. The edges' error also passes into the formation energies of charged states, and of those with a shallow or localised carrier.", "The chemical potentials rest on energies at 0 K in r²SCAN, by our DFT code, of the elements, the host and any competing phases, each relaxed within its symmetry and searched for lower magnetic states in small cells. Those phases were picked from lists of known and predicted crystals by earlier calculations and learned potentials' estimates, so one may have been missed. Unmeasured cells that seem to be only the host with a little of the guest weren't counted.", "The formation energy depends only on the difference between the two chemical potentials, and other pairs may give the same.", "Only the nearest neighbours are listed, so longer bonds may be left out."], "on HSE06": ["Our DFT code then relaxed the perfect cell and three of the defect's structures in HSE06, on the same lattice. The perfect cell's atoms moved by up to 0.03 Å, which gained 0.03 eV, and the defect's structures were given the same moves beforehand. The valence-band top and the gap of 5.48 eV are HSE06's by our DFT code for the crystal's own cell, whose atoms were relaxed likewise, but on a k-mesh and with its symmetry kept. That widened the gap by 0.16 eV.", "At each structure's end our DFT code searched for a lower electronic state, with the net spin free. The atoms were held in that search, so it can miss a state that is lower only once they have moved. For the states that count it found none more than 0.03 eV lower.", "Its levels in HSE06 aren't settled, since the study in r²SCAN, with self-interaction taken out, traps a hole on it, and the hybrid binds it less than that study does, and by under 0.6 eV if at all, starting from a structure from that study.", "Counting from the valence-band top, the study from r²SCAN's energies, in HSE06's gap of 5.32 eV on r²SCAN's structure, has (+1/0) at 0.41 eV. That study's energy at a charge of +1 isn't plain r²SCAN's, whose self-interaction tends to spread a carrier. The trapped hole's energy is taken from its orbital, as calculated in the same structure without that carrier. Not all of that study's levels are settled.", "These further numbers aren't settled. By HSE06's own states, at +2, +1 and 0, the metastable (+1/0) lies 0.04 eV above the valence-band top, and (+2/0) lies 0.29 eV above the valence-band top."], "on DD-RSH-CAM": ["Our DFT code then relaxed the perfect cell and three of the defect's structures in DD-RSH-CAM, on the same lattice. The perfect cell's atoms moved by up to 0.02 Å, which gained 0.02 eV, and the defect's structures were given the same moves beforehand. The valence-band top and the gap of 6.42 eV are DD-RSH-CAM's by our DFT code for the crystal's own cell, whose atoms were relaxed likewise, but on a k-mesh and with its symmetry kept. That widened the gap by 0.10 eV. DD-RSH-CAM's share of exact exchange falls from 100% at short range to 23% at long range, which is the inverse of the crystal's electronic permittivity, and is half way between at 0.3 Å.", "The study in r²SCAN has these doubts. A hole traps itself beside it by 0.41 eV, and in the perfect crystal by 0.36 eV, so the defect hardly binds it, and the energy and levels at a charge of +1 aren't counted. The hybrid started only from its structures, so a level beside a charge of +1 isn't settled here either.", "At each structure's end our DFT code searched for a lower electronic state, with the net spin free. The atoms were held in that search, so it can miss a state that is lower only once they have moved. For the states that count it found none more than 0.03 eV lower.", "As the Fermi level rises through the gap, the defect's charge seems to go from +2 to 0. (+2/0) isn't settled, and came out 1.10 eV above the valence-band top and 5.32 eV below the conduction-band bottom. It takes more than one electron at once (negative U), and there the charge +1 lies 0.28 eV higher. No negative state was found to be stable in the gap.", "Counting from the valence-band top, the study from r²SCAN's energies, in HSE06's gap of 5.3 eV, has (+1/0) at 0.41 eV. That puts (+1/0) 4.91 eV below HSE06's conduction-band bottom. That study's energy at a charge of +1 isn't plain r²SCAN's, whose self-interaction tends to spread a carrier. The trapped hole's energy is taken from its orbital, as calculated in the same structure without that carrier. Not all of that study's levels are settled.", "At a charge of 0, it has 12 O at 2.37 to 2.89 Å, where La had 12 O at 2.51 to 2.86 Å. At a charge of +2, it has 10 O at 2.31 to 2.84 Å, where La had 12 O at 2.51 to 2.86 Å (of which 2 O are now 2.97 to 3.26 Å away), and lies 0.3 Å off the site, and one O atom has moved 1.2 Å off its site, and two O have formed a bond of 1.46 Å.", "The defect's own relaxation in DD-RSH-CAM gained 0.09 eV at +2, 0.10 eV at +1 and 0.03 eV at 0. With self-interaction taken out, the study in r²SCAN traps a hole 0.41 eV from the valence-band top, at a charge of +1. Methods can differ by half an eV or more on such a carrier, even on one structure.", "The following capture's numbers are only for information, and aren't settled, since one of its two states isn't counted as stable. At a charge of +2 the defect can capture an electron from the conduction-band bottom, which frees 5.04 eV. The atoms then move, by 5.5 amu^½ Å in mass-weighted distance, and give 4.57 eV to phonons, so the emission peaks at 0.47 eV. Of that relaxation, 0.36 eV is the correction for the cell's size, mostly for the ions' polarisation beyond it. The motion and its forces are only those within the cell. By the forces that set off that motion, the phonons' mean energy is 67 meV, and so the Huang–Rhys factor is 69. That makes the band 1.30 eV wide at half its height in the cold, and 1.40 eV at 300 K. The two states' parabolas cross 0.01 eV up, which is the classical barrier to capture without light. Any error in DD-RSH-CAM's gap passes into these energies. This capture is at the level (+2/+1), 1.38 eV above the valence-band top and 5.04 eV below the conduction-band bottom. That isn't among the levels above, since the state at a charge of +1 misses being stable by 0.28 eV where it comes nearest. In that state, with one unpaired electron and 71% of the atoms' spin on one O, it has 10 O at 2.37 to 2.88 Å, where La had 12 O at 2.51 to 2.86 Å (of which 2 O are now 3.01 to 3.05 Å away).", "Much of the conduction-band bottom lies on La, whose 4f levels r²SCAN misplaces, so the defect's levels are less sure than usual.", "In our tests on oxides of Zn, Cd or main-group metals, DD-RSH-CAM's gap was usually wider than the measured one, in nine of them by 0.7 eV on average. So this gap may be too wide, and levels may lie nearer one edge or both than is given.", "At a charge of +2, some of the holes are in a bond between the host's own O atoms. In DD-RSH-CAM the lowest such bond that we found in the perfect crystal, calculated likewise, has its own level (+2/0) 0.89 eV above the valence-band top.", "This Y has no valence electron left to give once the defect's charge is 0, so at +2 the further holes are on the host's atoms.", "Only the nearest neighbours are listed, so longer bonds may be left out."]}, "run_times": ["HSE06 single point, with a search for lower states, in our DFT code (80 atoms): 240 s on 8 vCPUs (AMD EPYC).", "HSE06 relaxation, with a search for lower states, in our DFT code, 4 runs (80 atoms): 300 to 1,690 s each on 8 vCPUs (AMD EPYC, Intel Xeon).", "HSE06 band edges of the host in our DFT code (10 atoms): 9 s on 16 vCPUs (AMD EPYC).", "HSE06 relaxation of the host's own cell in our DFT code (10 atoms): 35 s on 8 vCPUs (Intel Xeon).", "HSE06 band edges of the host in our DFT code (10 atoms): 36 s on 8 vCPUs (Intel Xeon).", "DD-RSH-CAM single point, with a search for lower states, in our DFT code, 2 runs (80 atoms): 349 to 913 s each on 8 vCPUs (AMD EPYC, Intel Xeon).", "DD-RSH-CAM relaxation, with a search for lower states, in our DFT code, 4 runs (80 atoms): 354 to 2,568 s each on 8 vCPUs (AMD EPYC, Intel Xeon).", "DD-RSH-CAM band edges of the host in our DFT code (10 atoms): 19 s on 16 vCPUs (AMD EPYC).", "DD-RSH-CAM relaxation of the host's own cell in our DFT code (10 atoms): 54 s on 8 vCPUs (Intel Xeon).", "DD-RSH-CAM band edges of the host in our DFT code (10 atoms): 38 s on 8 vCPUs (AMD EPYC).", "r²SCAN single point, with a search for lower states, in our DFT code, 3 runs (80 atoms): 42 to 101 s each on 8 vCPUs (AMD EPYC, Intel Xeon).", "r²SCAN single point of a reference in our DFT code, 2 runs (2 to 4 atoms): 5 to 11 s each on 8 vCPUs (AMD EPYC, Intel Xeon)."]}